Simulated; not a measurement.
{"formula": "Cu6MgS6", "space_group": "R-3m", "property": "optical response and colour of a metal", "method": {"name": "r²SCAN", "program": "dft", "known_error": "In our tests on 21 metals, its reflectance near 633 nm missed the measured one by 4 percentage points in the median, but by 19 to 28 in copper, TiN and AuAl₂, and in an earlier test by 38 in VN."}, "notes": ["The spectrum is that of independent particles, without local fields or spin–orbit coupling. The free electrons' damping isn't calculated, but taken as 0.1 eV. The transitions between bands are smeared by 0.1 eV, and their lifetimes, which would smooth peaks and dips, are left out.", "A reflectance is a flat surface's at normal incidence, and the colour is that of its mirror reflection in daylight. They and ε are means over polarisations. The film is free-standing and has that mean ε, and the sunlight is AM1.5G. The sphere is far smaller than the wavelength, and a value for a range is a mean over photon energy. The dip is the lowest clear local minimum from 390 to 750 nm, and its place is only rough.", "r²SCAN puts the filled d bands of Cu too high, so any transitions from them begin too low, in a true metal by some tenths of an eV.", "The lowest plasmon is taken as the first energy at which ε₁ rises through zero with an ε₂ under 2, or under 5 if that zero is sharp. The strongest peak of energy loss can lie far higher."], "caution": "The crystal's structure or ground state is in some doubt; see the notes after the results.", "values": {"unscreened_plasma_energy_of_free_electrons_eV": 2.79, "least_unscreened_plasma_energy_over_polarisations_eV": 1.07, "polarisation_of_plasmon_and_onset": "across c", "lowest_plasmon_eV": 1.63, "interband_onset_eV": null, "width_of_clear_window_above_plasmon_eV": 0.35, "reflectance_percent": {"450 nm": 23, "550 nm": 18, "633 nm": 15, "650 nm": 13}, "permittivity_at_633_nm": {"ε1": 5.1, "ε2": 1.6}, "dip_in_reflectance": {"wavelength_nm": 710, "reflectance_percent": 8}, "interband_ε2": {"0.5 eV": 21, "0.75 eV": 6.2, "1 eV": 3.4, "1.25 eV": 2.4, "1.5 eV": 0.9, "2 eV": 1.8, "3 eV": 1.9, "5 eV": 7.1}, "colour_CIELAB": {"L*": 49, "a*": -3, "b*": -8, "C*": 9}, "sunlight_absorbed_by_an_opaque_piece_percent": 64, "daylight_through_a_10_nm_film_percent": 75, "width_of_hyperbolic_range_eV": 0.26, "absorption_of_a_small_sphere_in_water_um2_per_um3": {"400 to 700 nm": 7.6, "700 to 1350 nm": 20}, "mean_interband_ε2_from_800_to_2500_nm": 5.1}, "structure": {"cell": {"a": 3.746, "c": 52.981}, "sites": [["Cu", "6c", 0, 0, 0.0856], ["Cu", "6c", 0, 0, 0.1998], ["Cu", "6c", 0, 0, 0.2874], ["Mg", "3a", 0, 0, 0], ["S", "6c", 0, 0, 0.2435], ["S", "6c", 0, 0, 0.3621], ["S", "6c", 0, 0, 0.4802]], "relaxed_in": "r²SCAN", "starting_structure": "a calculated one from the Materials Project"}, "ground_state": {"method": "r²SCAN", "program": "dft", "energy_above_hull_meV_per_atom": 31, "magnetic_order": "none"}, "notes_on_the_results": {"notes": ["The free electrons' plasma energy is 2.79 eV (3.3 across c and 1.1 along c). The plasmon is given for light polarised across c, where the crystal conducts best. With the transitions between bands, the lowest plasmon lies at 1.63 eV, where that polarisation's ε₁ rises through zero and ε₂, with the free electrons' part, is 0.68. By axis, the lowest plasmons are: 1.63 eV across c and 0.78 eV along c.", "Up to 8 eV, the mean ε₂ of the transitions between bands has local peaks of 5.2 at 2.7 eV, 8.3 at 4.6 eV and 7.7 at 7.2 eV. For light polarised across c, the ε₂ of the transitions between bands is already over 1 at 0.3 eV, the lowest energy that is looked at, so no onset is given. But it falls under 1 higher up. Counting only energies below 5 eV, it stays there longest from 1.35 eV, and that stretch ends at 1.98 eV. It stays under 1 from the plasmon up to 1.98 eV, which is a clear window of 0.35 eV.", "At 633 nm, by axis, ε is 3.3 + 0.98i across c and 8.6 + 3.0i along c. Depending on the polarisation, it reflects 10% across c and 26% along c, a contrast of 16 points.", "Between 0.5 and 5 eV, a small sphere of it in water absorbs with its most prominent peak at 1.39 eV, where its cross-section for each volume is 80 μm² per μm³ and ε is −3.4 + 1.2i for the polarisation that absorbs most. The sphere's plasmon needs ε₁ near −3.5 and a small ε₂.", "From 0.86 eV to 1.12 eV the crystal is hyperbolic: ε₁ is negative for one polarisation and positive for another, and in both larger in size than ε₂. The loss matters least at 0.96 eV, where ε is −14 + 5.3i across c and 5.1 + 2.5i along c. Its lower end is set by the positive ε₁, and just beyond it ε is 2.1 + 2.1i along c. Its upper end is set by the positive ε₁, and just beyond it ε is 5.4 + 5.5i along c. The next widest such range is from 1.30 to 1.56 eV.", "The remaining notes are on the crystal's structure and ground state.", "The crystal's relaxation began in space group Cm with 13 atoms in the primitive cell, and ended within 0.03 Å of the higher symmetry of space group R-3m.", "Learned potentials relaxed some other structures of this formula and put them higher, and DFT didn't calculate them, so one may still be lower."]}, "run_times": {"this_property": ["r²SCAN single point with independent-particle optics (13 atoms, 288 k-points, 146 bands, k·p interpolation between the k-points): 67 s on 16 vCPUs (AMD EPYC)."]}}